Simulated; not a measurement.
{"formula": "Sc5Ge4", "space_group": "Pnma", "property": "surface energy and work function", "of": {"face": "(1 0 0)", "termination": "2 Sc, with Ge at 0.34 Å beneath it as cut"}, "method": {"name": "r²SCAN on a slab", "program": "dft", "known_error": "In our r²SCAN tests, work functions were 0.2 eV too low on average and up to 0.7 (37 faces of 16 crystals), and five elements' mean surface energies within 21% of measurement; compounds' are untested."}, "notes": ["The surface stress is rough: in our test on one face of a metal, it went from 0.8 to 1.9 N/m with the mesh and the thickness.", "The cut breaks 24.1 Sc–Ge (2.76 to 3.42 Å) and 12.1 Sc–Sc (3.20 to 3.69 Å) bonds per nm², for the two new faces together.", "The slab is bare and stoichiometric. A learned potential (PET-OMat) chose its cut and starting positions, from which r²SCAN relaxed it. A reconstruction may have been missed, and no other thickness was tried."], "values": {"surface_energy_J_per_m2": 1.39, "work_function_eV": 3.34, "tensile_surface_stress_averaged_over_directions_N_per_m": -0.1, "outer_atoms_move_out_from_slab_middle_A": {"Sc": -0.46}}, "structure": {"cell": {"a": 7.162, "b": 13.773, "c": 7.228}, "sites": [["Sc", "4c", 0.2128, 0.25, 0.0025], ["Sc", "8d", 0.0332, 0.1009, 0.6762], ["Sc", "8d", 0.1204, 0.6191, 0.8384], ["Ge", "4c", 0.08, 0.25, 0.3801], ["Ge", "4c", 0.3406, 0.25, 0.6412], ["Ge", "8d", 0.2199, 0.0434, 0.0312]], "relaxed_in": "r²SCAN", "starting_structure": "a calculated one from the Materials Project", "slab": {"atoms": 72, "thickness_A": 14.3, "surface_cell": {"a": 7.23, "b": 13.77, "gamma": 90.0}}}, "ground_state": {"method": "r²SCAN", "program": "dft", "energy_above_hull_meV_per_atom": 0, "magnetic_order": "none"}, "notes_on_the_results": {"notes": ["Another cut of this face gives 1.37 J/m²."]}, "run_times": {"this_property": ["The learned potential PET-OMat, first guess at the structure, which DFT may not use (36 atoms): 8 s on 4 vCPUs (Intel Xeon).", "The learned potential PET-OMat, screening and relaxations of candidate slabs, 3 runs (at most 112 atoms): from 69 s (1 face) to 5.3 min (12 faces) on 16 vCPUs, summing to 7.7 min.", "r²SCAN relaxation in a fixed cell, 5 runs (cell with vacuum): from 39 s (36 atoms, 30 k-points, 5 steps) to 3.8 min (72 atoms, 18 k-points, 6 steps) on 16 vCPUs (AMD EPYC), summing to 11 min.", "r²SCAN single point, 2 runs (36 atoms): 4 s (64 k-points, cell with vacuum) and 5 s (320 k-points) on one H100 GPU.", "r²SCAN single point, 6 runs: from 78 s (36 atoms, 320 k-points) to 3.3 min (72 atoms, 32 k-points, cell with vacuum) on 16 vCPUs (AMD EPYC), summing to 12 min.", "Together these used 8.3 vCPU-hours and 9 s of an H100.", "These runs were for 5 cuts of its faces together."]}}